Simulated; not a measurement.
{"film": "amorphous SiBCN with 8% H", "gas": "CH₃OH", "bond": "Si–C", "reaction": "Si–C + CH₃OH → Si–OCH₃ + H–C", "method": "Plane-wave PAW DFT in VASP 6.6.1, at Γ, in fixed periodic cells with one molecule and no spin. The learned potential PET-MAD, with D3(BJ), proposed paths from each bond's roomiest sides, chose the bonds that DFT repeats, and chose the optimiser's steps. r²SCAN+rVV10 converged every minimum and saddle on its own forces at 400 eV, and relaxed down both sides of each saddle. Vibrations, and the energies that an outcome or a doubt quotes, are also at those settings. The other energies are single points at those structures, at 600 eV and with harder PAW datasets for most non-metals, in r²SCAN+rVV10, r²SCAN, rev-vdW-DF2 and PBE0-D3(BJ), of which the last three may prefer other structures. The top and the products were also tried as a triplet and with opposed spins, in r²SCAN+rVV10.", "cells": "The film is modelled by 5 periodic cells, with no surface, which were chosen from 12 for a low energy and a wide gap. Each was built from chosen groups, with no dangling bond, by Wooten, Winer and Weaire's bond switching on our own rough springs, at a chosen 2.3 g/cm³, so its chemistry is assumed, and a deposited film has more defects. The learned potential PET-MAD-S 1.6 then relaxed each, with or without a brief anneal, and kept whichever of 20 or more local disturbances lowered it, and r²SCAN+rVV10 relaxed it to zero stress. Relaxing them broke a few bonds in four of the five, so their gaps and their easiest reactions may be those of defects. This record uses 3 of them, with their atoms relaxed again in VASP.", "atoms_in_a_cell": {"Si": 28, "B": 24, "N": 54, "C": 8, "H": 10}, "check_against_measurements": "These reactions missed our check against the literature, which is thin, and covers only H₂O and H₂ at Si–O, Ge–O, Si–Si and Si–N. With zero-point energies, r²SCAN+rVV10's lowest energies of reaction were 0.5 to 1.6 eV under four measured enthalpies, in silica, a sodium silicate and amorphous silicon, with one sign right. That mean error of 1.1 eV, or 530% of their size, misses both our first mark of 35% and the looser 0.3 eV that replaced it. Looking afterwards, we found each measured value between our lowest and typical ones, so these quickly made cells' most strained bonds are probably weaker than those that such measurements see. Only two of three measured orders were right, as H₂ came out harder to free from silicon than from its nitride. Two barriers met their mark of 25% on average, which says little: H₂'s release from silicon was 36% too high, and SiO₂'s typical barrier for H₂O matched a value that a model only extrapolates from the growth of cracks.", "known_errors": "In 14 such reactions of small molecules, all four functionals put the top too low against CCSD(T), by 0.16 to 0.23 eV on average (12 to 18%). So their agreement doesn't bound the error, and a rate may be 10³ to 10⁴ times too high at 25 °C, though tunnelling would raise the true one. Their energies of reaction were 0.03 to 0.05 eV off (4 to 8%). At 26 bonds in films, none of them a sulphide or selenide, our second DFT code agreed in r²SCAN+rVV10 to about 0.01 eV (1 to 2%). So did a 2×2×2 mesh, but for In₂O₃ and silicon's Si–Si, where it was 0.05 to 0.08 eV higher (3 to 13%). The search can miss the molecule's lowest pose near a bond, which leaves a barrier too low. The rest is by the learned potential. In a cell twice as wide, tops moved by 0.05 eV on average (3%) and products by 0.08 eV (13%), mostly down. The choice of random bonds leaves a typical value unsure by about 0.2 eV (11% of a top, and 27% of an energy of reaction), and a lowest value depends on these cells' few most strained bonds. In eight cases of silicon's compounds with no metal, a search with twice the effort moved no lowest or median top or energy of reaction by over 0.07 eV (7% of their mean size).", "definitions": "The molecule H–Y splits across one of the film's bonds M–X, to give M–Y and X–H. Here M is Si, X is C, and Y is the molecule's O. Energies over the free gas include the strain of making room in a cell of fixed volume, which a surface would spare, and which can outweigh the bonds' own energies in a dense film or for a large molecule. The molecule reacts alone, inside the film. A second molecule, a surface, a charge or a radical can lower the barrier greatly. Other reactions, as where H goes to an atom that isn't bonded to M, weren't searched, and may be easier or end lower. These products too may lie lower once they have moved further apart. The top is the path's highest saddle, and the barrier counts from the lowest minimum found before it, which is usually the intact molecule near the bond or bound to M. Its way through the film to that minimum isn't included, and may be the slower step. The potential also proposed other forms of the molecule and of the products near the path's two ends, and the ways between those and the path weren't followed. The energy of reaction is that of the products' lowest form found. Where the film relaxed lower once the gas was taken away, energies count from that. Rates are for one bond, by harmonic transition-state theory, with no tunnelling or back reaction. Only the molecule, M, X and X's own H vibrate, none more softly than 60 cm⁻¹. A prefactor goes with the barrier as given, and so holds the zero-point term. The rate at 1 bar is the rate once there times the chance that a molecule is there, in equilibrium with an ideal gas, and free energies have each gas at 1 bar. The film needn't last at these temperatures.", "search": "The cells have 52 such bonds. The potential searched 24 at random, and 21 more whose tops or products were their cell's lowest in a quicker look at the rest. At the random ones it found other bonds reacting too or instead at 12, products that didn't last at 5, a saddle at 5 and no path at 2. Those counts aren't DFT's. At each bond with a barrier the potential then tried eight more poses of the intact molecule, and any in which the film had moved far or settled was passed over. DFT relaxed the lowest if it looked likely to add at least 0.08 eV and a tenth to the barrier, beyond any lasting change of the film at the path's start. ", "summary_eV": {"the lowest top over the free gas": {"r²SCAN+rVV10": -0.08, "r²SCAN": 0.36, "rev-vdW-DF2": -0.05, "PBE0-D3(BJ)": 0.07, "note": "Of the 6 bonds studied, the molecule splits at another bond first at 1. M and X stay bonded."}, "the barrier at the bond with the lowest top": {"r²SCAN+rVV10": 1.04, "r²SCAN": 1.02, "rev-vdW-DF2": 0.86, "PBE0-D3(BJ)": 1.07, "note": "Of the 6 bonds studied, the molecule splits at another bond first at 1. M and X stay bonded."}, "the lowest energy of reaction": {"r²SCAN+rVV10": -3.07, "r²SCAN": -2.64, "rev-vdW-DF2": -2.9, "PBE0-D3(BJ)": -3.1, "note": "M and X stay bonded."}, "a typical top over the free gas": {"r²SCAN+rVV10": 3.77, "r²SCAN": 4.24, "rev-vdW-DF2": 3.69, "PBE0-D3(BJ)": 3.66, "note": "It's over 3 bonds. The potential found a path of this reaction's own at only 5 of 24 random bonds. M and X stay bonded at 2 of them."}, "a typical barrier": {"r²SCAN+rVV10": 4.22, "r²SCAN": 4.24, "rev-vdW-DF2": 4.07, "PBE0-D3(BJ)": 4.09, "note": "It's over 3 bonds. The potential found a path of this reaction's own at only 5 of 24 random bonds. M and X stay bonded at 2 of them."}, "a typical energy of reaction": {"r²SCAN+rVV10": 2.82, "r²SCAN": 3.3, "rev-vdW-DF2": 2.79, "PBE0-D3(BJ)": 2.75, "note": "It's over 3 bonds. The potential found a path of this reaction's own at only 5 of 24 random bonds. M and X stay bonded at 2 of them."}}, "methods_agree_on": {"the sign of the lowest energy of reaction": true, "the sign of a typical energy of reaction": true, "the order of the bonds' tops": true, "the order of their energies of reaction": true}, "bonds": [{"cell": 1, "atoms_M_and_X": [4, 104], "chosen_for": "low products", "outcome": "By the potential, the molecule splits at another bond first, so only these products are given, as DFT relaxed them from the potential's. M and X stay bonded in the products.", "over_the_free_gas_and_the_bare_film_eV": {"products": {"r²SCAN+rVV10": -3.07, "r²SCAN": -2.64, "rev-vdW-DF2": -2.9, "PBE0-D3(BJ)": -3.1}}, "r²SCAN+rVV10": {"zero-point_energies_to_add_eV": {"products": 0.08}, "bare_film": {"M's_neighbours_Å": "N 1.71, N 1.71, C 1.77", "X's_neighbours_Å": "B 1.42, Si 1.77, Si 1.87", "angles_at_X_from_M_degrees": [110, 117], "distances_Å": {"M–X": 1.77}, "Bader_charges": {"M": 2.78, "X": -2.62}, "gap_at_Γ_eV": {"r²SCAN+rVV10": 2.67, "PBE0-D3(BJ)": 4.09}}, "products": {"distances_Å": {"M–X": 1.88, "M–Y": 1.64, "Y–H": 2.72, "X–H": 1.11}, "Bader_charges": {"M": 3.04, "X": -2.09, "Y": -1.38, "H": 0.06}, "Y's_neighbours_Å": "C 1.42, Si 1.64", "other_bonds_changed": {"made": {"B–N": 1}}, "gap_at_Γ_eV": {"r²SCAN+rVV10": 2.5, "PBE0-D3(BJ)": 3.9}}, "atoms_about_M_in_the_products_Å": "Si(M) 0.00 0.00 0.00; O(Y) -0.95 0.97 -0.92; N -0.82 -0.19 1.50; N 1.51 0.90 0.16; C(X) 0.13 -1.61 -0.96; H(H) -0.79 -1.67 -1.58; C -1.07 2.33 -0.55; B 1.26 -1.31 -1.98; B -0.47 0.61 2.66; H -1.34 2.44 0.51; Si 2.21 1.16 -1.45; Si -1.83 -1.60 1.68; H -0.14 2.88 -0.73; N 2.63 -0.67 -1.52; Si 0.12 -3.25 0.04; N 1.13 1.47 -2.82; N -1.14 -3.12 1.20; H -1.86 2.79 -1.15; H -3.33 -0.82 -1.40; N 1.11 -1.29 -3.39; N 1.56 -3.41 0.92; N -3.74 0.03 -1.04", "rates": {"25 °C": {"free_energy_of_reaction_eV": -2.43}, "400 °C": {"free_energy_of_reaction_eV": -1.69}, "900 °C": {"free_energy_of_reaction_eV": -0.75}}}}, {"cell": 1, "atoms_M_and_X": [10, 103], "chosen_for": "being typical", "outcome": "The path has 2 saddles. The barrier counts from another minimum of the molecule's, which lies 6.16 eV under the path's start. The molecule rests on another atom than M, and the barrier includes its move from there, where it may split more easily. The products' lowest form is 1.43 eV under the path's own end.", "over_the_free_gas_and_the_bare_film_eV": {"before the top": {"r²SCAN+rVV10": -1.14, "r²SCAN": -0.68, "rev-vdW-DF2": -1.08, "PBE0-D3(BJ)": -1.15}, "top": {"r²SCAN+rVV10": 6.05, "r²SCAN": 6.53, "rev-vdW-DF2": 5.9, "PBE0-D3(BJ)": 5.86}, "products": {"r²SCAN+rVV10": 4.07, "r²SCAN": 4.57, "rev-vdW-DF2": 3.99, "PBE0-D3(BJ)": 4.02}}, "barrier_eV": {"r²SCAN+rVV10": 7.19, "r²SCAN": 7.21, "rev-vdW-DF2": 6.98, "PBE0-D3(BJ)": 7.02}, "r²SCAN+rVV10": {"zero-point_energies_to_add_eV": {"before the top": 0.05, "top": 0.02, "products": 0.16}, "top's_imaginary_wavenumber_with_the_rest_of_the_film_held_per_cm": 765, "each_step's_start,_saddle_and_end_over_the_path's_start,_at_the_search's_settings,_eV": [[0.0, 1.08, 0.95], [0.95, 0.97, 0.54]], "bare_film": {"M's_neighbours_Å": "N 1.72, N 1.77, N 1.80, C 1.90", "X's_neighbours_Å": "B 1.55, B 1.59, Si 1.82, Si 1.90", "angles_at_X_from_M_degrees": [99, 107, 119], "distances_Å": {"M–X": 1.9}, "Bader_charges": {"M": 3.0, "X": -2.74}, "gap_at_Γ_eV": {"r²SCAN+rVV10": 2.67, "PBE0-D3(BJ)": 4.09}}, "before the top": {"distances_Å": {"M–X": 1.89, "M–Y": 4.19, "Y–H": 1.07, "X–H": 5.31}, "Bader_charges": {"M": 3.0, "X": -2.74, "Y": -1.33, "H": 0.61}, "Y's_neighbours_Å": "H 1.07, C 1.45, B 1.50", "other_bonds_changed": {"made": {"B–O(Y)": 1}}, "gap_at_Γ_eV": {"r²SCAN+rVV10": 2.62, "PBE0-D3(BJ)": 4.04}}, "top": {"distances_Å": {"M–X": 2.1, "M–Y": 1.82, "Y–H": 1.32, "X–H": 1.29}, "Bader_charges": {"M": 2.99, "X": -2.51, "Y": -1.34, "H": 0.38}, "other_bonds_changed": {"made": {"B–N": 1}}, "gap_at_Γ_eV": {"r²SCAN+rVV10": 2.61, "PBE0-D3(BJ)": 4.04}}, "products": {"distances_Å": {"M–X": 3.58, "M–Y": 1.65, "Y–H": 3.65, "X–H": 1.11}, "Bader_charges": {"M": 3.09, "X": -2.04, "Y": -1.38, "H": 0.06}, "Y's_neighbours_Å": "C 1.44, Si 1.65", "gap_at_Γ_eV": {"r²SCAN+rVV10": 2.58, "PBE0-D3(BJ)": 4.01}}, "atoms_about_M_at_the_top_Å": "Si(M) 0.00 0.00 0.00; N -0.09 0.01 -1.78; O(Y) -0.84 1.59 -0.31; H(H) 0.42 1.80 -0.01; N -1.18 -0.14 1.43; N 0.94 -1.62 -0.03; C(X) 1.55 1.35 0.42; B -0.13 -2.56 -0.38; B -1.13 -0.87 -2.19; B 2.73 0.47 -0.10; C -1.79 2.20 0.44; B -2.62 -0.39 1.14; B 1.46 1.61 1.99; H -1.95 1.75 1.38; Si -0.07 1.26 -2.96; N 3.22 -0.51 0.81; N 0.28 2.32 2.45; H -2.77 2.09 -0.09; N 3.15 0.43 -1.46; Si 2.54 -0.68 2.36; H -1.44 3.20 0.70; Si 1.78 3.10 -0.32; N 2.27 0.92 2.96; N 0.30 3.77 -0.94; N -1.32 2.45 -2.83; Si -1.09 3.84 -1.90; B 0.38 4.53 0.24; N 1.62 4.15 0.94", "rates": {"25 °C": {"log10_prefactor_per_s": 12.6, "log10_rate_once_there_per_s": -108.9, "log10_rate_at_1_bar_per_s": -108.9, "its_range_over_the_methods": [-109.3, -105.4], "free_energy_of_reaction_eV": 4.82}, "400 °C": {"log10_prefactor_per_s": 12.2, "log10_rate_once_there_per_s": -41.6, "log10_rate_at_1_bar_per_s": -42.9, "its_range_over_the_methods": [-46.5, -41.5], "free_energy_of_reaction_eV": 5.62}, "900 °C": {"log10_prefactor_per_s": 12.1, "log10_rate_once_there_per_s": -18.7, "log10_rate_at_1_bar_per_s": -23.4, "its_range_over_the_methods": [-25.4, -22.5], "free_energy_of_reaction_eV": 6.66}}}}, {"cell": 1, "atoms_M_and_X": [15, 104], "chosen_for": "a low top", "outcome": "The path has one saddle. The barrier counts from another minimum of the molecule's, which lies 0.37 eV under the path's start. That minimum was found close by in another search, which may not be among these runs. The molecule rests on another atom than M, and the barrier includes its move from there, where it may split more easily. M and X stay bonded in the products.", "over_the_free_gas_and_the_bare_film_eV": {"before the top": {"r²SCAN+rVV10": -1.12, "r²SCAN": -0.66, "rev-vdW-DF2": -0.91, "PBE0-D3(BJ)": -0.99}, "top": {"r²SCAN+rVV10": -0.08, "r²SCAN": 0.36, "rev-vdW-DF2": -0.05, "PBE0-D3(BJ)": 0.07}, "products": {"r²SCAN+rVV10": -0.97, "r²SCAN": -0.54, "rev-vdW-DF2": -0.88, "PBE0-D3(BJ)": -0.85}}, "barrier_eV": {"r²SCAN+rVV10": 1.04, "r²SCAN": 1.02, "rev-vdW-DF2": 0.86, "PBE0-D3(BJ)": 1.07}, "r²SCAN+rVV10": {"zero-point_energies_to_add_eV": {"before the top": 0.05, "top": -0.08, "products": 0.03}, "top's_imaginary_wavenumber_with_the_rest_of_the_film_held_per_cm": 1158, "film_relaxed_lower_by_eV": 0.04, "bare_film": {"M's_neighbours_Å": "N 1.73, N 1.73, N 1.75, C 1.82", "X's_neighbours_Å": "B 1.48, Si 1.79, Si 1.82", "angles_at_X_from_M_degrees": [106, 133], "distances_Å": {"M–X": 1.82}, "Bader_charges": {"M": 3.04, "X": -2.58}, "gap_at_Γ_eV": {"r²SCAN+rVV10": 2.5, "PBE0-D3(BJ)": 3.94}}, "before the top": {"distances_Å": {"M–X": 1.85, "M–Y": 3.04, "Y–H": 1.07, "X–H": 2.54}, "Bader_charges": {"M": 3.03, "X": -2.59, "Y": -1.33, "H": 0.61}, "Y's_neighbours_Å": "H 1.07, C 1.45, B 1.50", "other_bonds_changed": {"made": {"B–O(Y)": 1}}, "gap_at_Γ_eV": {"r²SCAN+rVV10": 2.62, "PBE0-D3(BJ)": 4.04}}, "top": {"distances_Å": {"M–X": 1.91, "M–Y": 2.09, "Y–H": 1.28, "X–H": 1.36}, "Bader_charges": {"M": 3.06, "X": -2.44, "Y": -1.22, "H": 0.43}, "other_bonds_changed": {"made": {"Si–C": 1, "B–N": 1}}, "gap_at_Γ_eV": {"r²SCAN+rVV10": 2.61, "PBE0-D3(BJ)": 4.12}}, "products": {"distances_Å": {"M–X": 2.0, "M–Y": 1.76, "Y–H": 2.32, "X–H": 1.11}, "Bader_charges": {"M": 3.08, "X": -2.02, "Y": -1.35, "H": 0.07}, "Y's_neighbours_Å": "C 1.42, Si 1.76", "other_bonds_changed": {"made": {"Si–C": 1, "B–N": 1}}, "gap_at_Γ_eV": {"r²SCAN+rVV10": 2.65, "PBE0-D3(BJ)": 4.21}}, "atoms_about_M_at_the_top_Å": "Si(M) 0.00 0.00 0.00; N -1.11 0.27 1.30; N 0.05 -1.56 -0.80; N 1.46 -0.23 1.02; C(X) 0.58 1.70 -0.64; H(H) -0.67 1.50 -1.13; O(Y) -1.48 0.55 -1.37; H -0.89 -1.86 -1.04; B 1.59 0.44 2.30; B 1.09 -2.29 -1.49; H -0.18 0.01 -2.93; Si 2.77 -0.95 0.26; C -1.25 0.13 -2.72; Si 0.96 2.74 0.81; B 1.41 2.08 -1.83; H -1.75 -0.82 -2.91; N -0.58 3.12 1.62; H -1.65 0.88 -3.41; N 1.18 2.11 -3.27; N 2.78 2.82 -1.48; H -3.17 2.62 -1.32; N 1.73 4.27 0.34", "rates": {"25 °C": {"log10_prefactor_per_s": 14.8, "log10_rate_once_there_per_s": -2.8, "log10_rate_at_1_bar_per_s": -2.8, "its_range_over_the_methods": [-3.2, 0.3], "free_energy_of_reaction_eV": -0.4}, "400 °C": {"log10_prefactor_per_s": 13.9, "log10_rate_once_there_per_s": 6.1, "log10_rate_at_1_bar_per_s": 4.8, "its_range_over_the_methods": [1.5, 4.8], "free_energy_of_reaction_eV": 0.28}, "900 °C": {"log10_prefactor_per_s": 13.7, "log10_rate_once_there_per_s": 9.3, "log10_rate_at_1_bar_per_s": 4.6, "its_range_over_the_methods": [2.8, 4.6], "free_energy_of_reaction_eV": 1.15}}}}, {"cell": 2, "atoms_M_and_X": [4, 102], "chosen_for": "a low top", "outcome": "The path has one saddle. The barrier counts from another minimum of the molecule's, which lies 0.68 eV under the path's start.", "over_the_free_gas_and_the_bare_film_eV": {"before the top": {"r²SCAN+rVV10": -1.05, "r²SCAN": -0.61, "rev-vdW-DF2": -0.94, "PBE0-D3(BJ)": -1.01}, "top": {"r²SCAN+rVV10": 0.84, "r²SCAN": 1.26, "rev-vdW-DF2": 1.16, "PBE0-D3(BJ)": 0.76}, "products": {"r²SCAN+rVV10": -0.41, "r²SCAN": -0.03, "rev-vdW-DF2": 0.08, "PBE0-D3(BJ)": -0.61}}, "barrier_eV": {"r²SCAN+rVV10": 1.89, "r²SCAN": 1.87, "rev-vdW-DF2": 2.09, "PBE0-D3(BJ)": 1.77}, "r²SCAN+rVV10": {"zero-point_energies_to_add_eV": {"before the top": 0.07, "top": 0.07, "products": 0.11}, "top's_imaginary_wavenumber_with_the_rest_of_the_film_held_per_cm": 146, "bare_film": {"M's_neighbours_Å": "N 1.76, N 1.77, N 1.86, C 1.93", "X's_neighbours_Å": "B 1.57, B 1.71, Si 1.93, Si 2.07", "angles_at_X_from_M_degrees": [95, 112, 129], "distances_Å": {"M–X": 1.93}, "Bader_charges": {"M": 2.89, "X": -2.44}, "gap_at_Γ_eV": {"r²SCAN+rVV10": 2.74, "PBE0-D3(BJ)": 4.3}}, "before the top": {"distances_Å": {"M–X": 1.93, "M–Y": 5.53, "Y–H": 0.97, "X–H": 5.63}, "Bader_charges": {"M": 2.9, "X": -2.44, "Y": -1.26, "H": 0.65}, "Y's_neighbours_Å": "H 0.97, C 1.45", "other_bonds_changed": {"made": {"Si–O(Y)": 1}}, "gap_at_Γ_eV": {"r²SCAN+rVV10": 2.78, "PBE0-D3(BJ)": 4.35}}, "top": {"distances_Å": {"M–X": 2.48, "M–Y": 1.73, "Y–H": 1.01, "X–H": 1.8}, "Bader_charges": {"M": 3.02, "X": -2.45, "Y": -1.39, "H": 0.65}, "gap_at_Γ_eV": {"r²SCAN+rVV10": 2.7, "PBE0-D3(BJ)": 4.23}}, "products": {"distances_Å": {"M–X": 3.14, "M–Y": 1.64, "Y–H": 1.68, "X–H": 1.09}, "Bader_charges": {"M": 3.13, "X": -2.07, "Y": -1.41, "H": 0.12}, "Y's_neighbours_Å": "C 1.40, Si 1.64", "other_bonds_changed": {"made": {"B–N": 1}}, "gap_at_Γ_eV": {"r²SCAN+rVV10": 2.81, "PBE0-D3(BJ)": 4.37}}, "atoms_about_M_at_the_top_Å": "Si(M) 0.00 0.00 0.00; O(Y) 0.49 0.85 1.43; N 0.29 -1.68 0.36; N -0.07 0.17 -1.74; N -1.69 0.53 0.33; H(H) 1.49 0.93 1.28; C(X) 2.38 0.64 -0.26; B 0.47 -2.34 -0.94; B 0.22 -0.95 -2.57; C 0.00 0.54 2.74; Si -2.69 -0.08 -0.96; H -0.22 -0.52 2.82; Si -0.71 1.66 -2.26; N -0.78 2.71 -0.85; Si 2.80 -0.96 -1.21; H -0.89 1.13 2.93; B 2.35 2.17 -0.78; B 3.34 0.53 0.95; N 1.40 2.70 -1.76; H 0.81 0.86 3.38; N 1.45 3.17 2.28; H 1.45 3.68 1.38; N 3.52 1.60 1.95; N 4.37 -0.54 0.98; N 3.12 3.26 -0.14; B 2.78 2.64 2.65; N 4.32 -0.64 -1.95", "rates": {"25 °C": {"log10_prefactor_per_s": 12.0, "log10_rate_once_there_per_s": -19.9, "log10_rate_at_1_bar_per_s": -19.9, "its_range_over_the_methods": [-23.5, -17.9], "free_energy_of_reaction_eV": 0.26}, "400 °C": {"log10_prefactor_per_s": 11.7, "log10_rate_once_there_per_s": -2.4, "log10_rate_at_1_bar_per_s": -3.6, "its_range_over_the_methods": [-6.7, -3.0], "free_energy_of_reaction_eV": 1.01}, "900 °C": {"log10_prefactor_per_s": 11.6, "log10_rate_once_there_per_s": 3.5, "log10_rate_at_1_bar_per_s": -0.5, "its_range_over_the_methods": [-2.3, -0.1], "free_energy_of_reaction_eV": 1.98}}}}, {"cell": 2, "atoms_M_and_X": [7, 99], "chosen_for": "being typical", "outcome": "The path has one saddle. The barrier counts from another minimum of the molecule's, which lies 0.05 eV under the path's start. With the rest of the film held, the reacting atoms have no unstable vibration at the top, so their softest stands in for it, and any rate is rougher. M and X stay bonded in the products.", "over_the_free_gas_and_the_bare_film_eV": {"before the top": {"r²SCAN+rVV10": -0.85, "r²SCAN": -0.43, "rev-vdW-DF2": -0.77, "PBE0-D3(BJ)": -0.81}, "top": {"r²SCAN+rVV10": 2.04, "r²SCAN": 2.47, "rev-vdW-DF2": 2.0, "PBE0-D3(BJ)": 1.97}, "products": {"r²SCAN+rVV10": 1.97, "r²SCAN": 2.4, "rev-vdW-DF2": 1.96, "PBE0-D3(BJ)": 1.9}}, "barrier_eV": {"r²SCAN+rVV10": 2.89, "r²SCAN": 2.9, "rev-vdW-DF2": 2.78, "PBE0-D3(BJ)": 2.78}, "r²SCAN+rVV10": {"zero-point_energies_to_add_eV": {"before the top": 0.06, "top": -0.03, "products": 0.05}, "bare_film": {"M's_neighbours_Å": "N 1.74, N 1.76, C 1.81, C 1.89", "X's_neighbours_Å": "B 1.52, B 1.64, Si 1.81, Si 1.81", "angles_at_X_from_M_degrees": [81, 104, 132], "distances_Å": {"M–X": 1.81}, "Bader_charges": {"M": 2.94, "X": -2.72}, "gap_at_Γ_eV": {"r²SCAN+rVV10": 2.74, "PBE0-D3(BJ)": 4.3}}, "before the top": {"distances_Å": {"M–X": 1.81, "M–Y": 5.25, "Y–H": 0.97, "X–H": 5.64}, "Bader_charges": {"M": 2.94, "X": -2.72, "Y": -1.2, "H": 0.63}, "Y's_neighbours_Å": "H 0.97, C 1.43", "gap_at_Γ_eV": {"r²SCAN+rVV10": 2.73, "PBE0-D3(BJ)": 4.29}}, "top": {"distances_Å": {"M–X": 1.93, "M–Y": 1.93, "Y–H": 1.52, "X–H": 1.13}, "Bader_charges": {"M": 2.98, "X": -2.38, "Y": -1.3, "H": 0.26}, "other_bonds_changed": {"made": {"B–N": 1}}, "gap_at_Γ_eV": {"r²SCAN+rVV10": 2.69, "PBE0-D3(BJ)": 4.24}}, "products": {"distances_Å": {"M–X": 2.01, "M–Y": 1.81, "Y–H": 1.99, "X–H": 1.1}, "Bader_charges": {"M": 2.99, "X": -2.21, "Y": -1.33, "H": 0.06}, "Y's_neighbours_Å": "C 1.40, Si 1.81", "other_bonds_changed": {"made": {"Si(M)–N": 1, "Si(M)–H(H)": 1, "B–N": 1}}, "gap_at_Γ_eV": {"r²SCAN+rVV10": 2.67, "PBE0-D3(BJ)": 4.21}}, "atoms_about_M_at_the_top_Å": "Si(M) 0.00 0.00 0.00; N -0.44 -0.73 -1.53; N 1.41 -0.91 0.67; H(H) 1.15 1.41 0.44; C(X) 0.33 1.47 1.21; O(Y) 0.97 1.28 -1.07; C -1.41 -0.37 1.40; N -1.72 1.56 -0.44; B -0.52 0.55 2.34; B -0.85 2.25 0.57; B 2.39 -0.63 -0.39; H -0.04 -2.72 0.32; Si 0.64 -2.05 -1.78; Si -2.77 0.44 0.59; Si -2.06 -0.69 -1.96; C 1.25 1.42 -2.43; H 0.48 0.92 -3.04; N 0.11 -0.71 3.26; N 3.44 0.41 -0.45; Si 1.72 2.24 2.09; H 2.23 0.99 -2.70; N -1.20 3.35 1.35; C 2.50 0.51 2.91; H 1.27 2.49 -2.69; N -0.89 1.52 3.54; B 3.77 1.61 0.30; N 3.17 2.60 1.21; Si -0.91 3.19 3.08", "rates": {"25 °C": {"log10_prefactor_per_s": 13.3, "log10_rate_once_there_per_s": -35.5, "log10_rate_at_1_bar_per_s": -35.5, "its_range_over_the_methods": [-37.9, -33.6], "free_energy_of_reaction_eV": 2.57}, "400 °C": {"log10_prefactor_per_s": 12.4, "log10_rate_once_there_per_s": -9.2, "log10_rate_at_1_bar_per_s": -11.6, "its_range_over_the_methods": [-14.8, -11.1], "free_energy_of_reaction_eV": 3.28}, "900 °C": {"log10_prefactor_per_s": 12.2, "log10_rate_once_there_per_s": -0.2, "log10_rate_at_1_bar_per_s": -4.9, "its_range_over_the_methods": [-6.7, -4.6], "free_energy_of_reaction_eV": 4.18}}}}, {"cell": 2, "atoms_M_and_X": [14, 98], "chosen_for": "being typical", "outcome": "The path has one saddle. The barrier counts from another minimum of the molecule's, which lies 0.45 eV under the path's start. The molecule rests on another atom than M, and the barrier includes its move from there, where it may split more easily. M and X stay bonded in the products.", "over_the_free_gas_and_the_bare_film_eV": {"before the top": {"r²SCAN+rVV10": 0.65, "r²SCAN": 1.11, "rev-vdW-DF2": 0.69, "PBE0-D3(BJ)": 0.68}, "top": {"r²SCAN+rVV10": 3.22, "r²SCAN": 3.73, "rev-vdW-DF2": 3.15, "PBE0-D3(BJ)": 3.14}, "products": {"r²SCAN+rVV10": 2.43, "r²SCAN": 2.92, "rev-vdW-DF2": 2.42, "PBE0-D3(BJ)": 2.33}}, "barrier_eV": {"r²SCAN+rVV10": 2.58, "r²SCAN": 2.62, "rev-vdW-DF2": 2.46, "PBE0-D3(BJ)": 2.46}, "r²SCAN+rVV10": {"zero-point_energies_to_add_eV": {"before the top": 0.09, "top": 0.0, "products": 0.1}, "top's_imaginary_wavenumber_with_the_rest_of_the_film_held_per_cm": 1349, "bare_film": {"M's_neighbours_Å": "N 1.76, N 1.82, C 1.83, C 1.90", "X's_neighbours_Å": "B 1.58, B 1.63, Si 1.90, Si 1.91", "angles_at_X_from_M_degrees": [95, 115, 130], "distances_Å": {"M–X": 1.9}, "Bader_charges": {"M": 2.88, "X": -2.61}, "gap_at_Γ_eV": {"r²SCAN+rVV10": 2.74, "PBE0-D3(BJ)": 4.3}}, "before the top": {"distances_Å": {"M–X": 1.9, "M–Y": 5.28, "Y–H": 1.01, "X–H": 4.53}, "Bader_charges": {"M": 2.89, "X": -2.62, "Y": -1.3, "H": 0.65}, "Y's_neighbours_Å": "H 1.01, C 1.46, Si 1.94", "other_bonds_changed": {"made": {"Si–O(Y)": 1}}, "gap_at_Γ_eV": {"r²SCAN+rVV10": 2.81, "PBE0-D3(BJ)": 4.38}}, "top": {"distances_Å": {"M–X": 1.97, "M–Y": 2.56, "Y–H": 1.36, "X–H": 1.46}, "Bader_charges": {"M": 2.93, "X": -2.42, "Y": -1.3, "H": 0.34}, "other_bonds_changed": {"made": {"B–O(Y)": 1}}, "gap_at_Γ_eV": {"r²SCAN+rVV10": 2.51, "PBE0-D3(BJ)": 4.08}}, "products": {"distances_Å": {"M–X": 2.09, "M–Y": 1.98, "Y–H": 2.68, "X–H": 1.14}, "Bader_charges": {"M": 2.93, "X": -2.01, "Y": -1.41, "H": -0.04}, "Y's_neighbours_Å": "C 1.45, B 1.49, Si 1.98", "other_bonds_changed": {"made": {"B–O(Y)": 1}}, "gap_at_Γ_eV": {"r²SCAN+rVV10": 2.37, "PBE0-D3(BJ)": 3.94}}, "atoms_about_M_at_the_top_Å": "Si(M) 0.00 0.00 0.00; N -1.11 1.06 0.79; N 0.91 1.00 -1.14; H(H) -1.06 -1.35 0.46; C 1.31 -0.96 0.92; C(X) -0.65 -1.62 -0.92; B 1.85 1.66 -0.17; O(Y) -1.42 -1.20 1.76; B 2.07 0.25 1.53; H -0.02 0.04 2.74; Si 0.71 -1.14 -2.43; B -2.56 0.86 0.67; Si 2.73 -0.84 -0.31; C -0.99 -0.40 2.89; B -1.95 -1.94 -1.80; B -0.89 -3.15 -0.35; H -1.74 0.37 3.06; B -1.57 -2.62 2.11; N -1.94 -3.27 0.68; N -3.48 0.59 1.80; H -0.91 -1.05 3.75; N -3.31 -1.89 -1.31; N -0.12 -2.95 2.83; N -1.73 -2.22 -3.19; Si -3.56 -2.76 0.17; N -0.60 -4.43 -0.86; B -0.55 -3.04 -3.51; N -4.19 -1.68 1.27; C -2.88 -2.95 3.03", "rates": {"25 °C": {"log10_prefactor_per_s": 13.1, "log10_rate_once_there_per_s": -30.4, "log10_rate_at_1_bar_per_s": -51.7, "its_range_over_the_methods": [-60.3, -50.4], "free_energy_of_reaction_eV": 3.11}, "400 °C": {"log10_prefactor_per_s": 12.2, "log10_rate_once_there_per_s": -7.1, "log10_rate_at_1_bar_per_s": -21.6, "its_range_over_the_methods": [-25.4, -21.0], "free_energy_of_reaction_eV": 3.89}, "900 °C": {"log10_prefactor_per_s": 11.9, "log10_rate_once_there_per_s": 0.8, "log10_rate_at_1_bar_per_s": -11.1, "its_range_over_the_methods": [-13.3, -10.8], "free_energy_of_reaction_eV": 4.89}}}}, {"cell": 3, "atoms_M_and_X": [18, 104], "chosen_for": "being typical", "no_result": "r²SCAN+rVV10 gave no result here. The search hadn't ended after 240 DFT calculations."}], "run_times": ["r²SCAN+rVV10 relaxation of the film alone, in VASP, 3 runs (124 atoms): 231 to 258 s each on 16 vCPUs (AMD EPYC, Intel Xeon).", "a search for the reaction's paths with the learned potential PET-MAD and D3(BJ), 3 runs (130 atoms): 6,100 to 8,556 s each on 8 vCPUs (AMD EPYC, Intel Xeon).", "r²SCAN+rVV10 search for the saddle and its two sides, in VASP, with the learned potential PET-MAD choosing the steps, 6 runs (130 atoms): 1,482 to 12,095 s each on 16 vCPUs (AMD EPYC, Intel Xeon).", "r²SCAN+rVV10 relaxation of the products, in VASP, with the learned potential PET-MAD choosing the steps, 7 runs (130 atoms): 194 to 726 s each on 16 vCPUs (AMD EPYC, Intel Xeon).", "r²SCAN+rVV10 relaxation of the film once the gas is taken out, in VASP, with the learned potential PET-MAD choosing the steps, 7 runs (124 atoms): 184 to 417 s each on 16 vCPUs (AMD EPYC, Intel Xeon).", "a search for the molecule's other poses with the learned potential PET-MAD and D3(BJ), 5 runs (130 atoms): 104 to 207 s each on 4 vCPUs (AMD EPYC, Intel Xeon).", "single points in r²SCAN+rVV10, then rev-vdW-DF2, then r²SCAN, then PBE0-D3(BJ), in VASP, 19 runs (6 to 130 atoms): 226 to 2,297 s each on 16 vCPUs (AMD EPYC, Intel Xeon).", "r²SCAN+rVV10 vibrations of the reacting atoms, by finite differences, in VASP, 22 runs (124 to 130 atoms): 529 to 2,847 s each on 16 vCPUs (AMD EPYC, Intel Xeon).", "r²SCAN+rVV10 single points with no spin, opposed spins and as a triplet, in VASP, 11 runs (130 atoms): 433 to 707 s each on 16 vCPUs (AMD EPYC, Intel Xeon).", "r²SCAN+rVV10 relaxation of the intact molecule, in VASP, with the learned potential PET-MAD choosing the steps (130 atoms): 108 s on 16 vCPUs (AMD EPYC).", "r²SCAN+rVV10 relaxation and vibrations of the free gas, in VASP (6 atoms): 964 s on 16 vCPUs (AMD EPYC)."]}